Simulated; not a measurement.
{"formula": "Sr2MgAu2", "space_group": "P4/mbm", "property": "relaxed structure and formation energy", "method": {"name": "r²SCAN", "program": "dft", "known_error": "On alloys and other crystals with few anions or none in our tests, it missed measured formation enthalpies by 0.05 eV per atom and volumes by 1.5% on average. Its competing phases and elements may have used any of our builds. Put on one zero, their energies agreed within 0.13 meV per atom in nine of ten, but about one magnetic run in fifty ended in another state."}, "notes": ["A learned potential took the relaxation's first steps, and DFT finished it. No distortion of lower symmetry was looked for, except any that an order of spins or orbitals brings, so the crystal may be unstable against one.", "The values with spin–orbit coupling rest on a further run, with no atom moved. All the others leave it out.", "The hull is built from a list of measured and predicted phases of these elements, in the same method. Most of those were relaxed by a learned potential and then loosely by DFT, which in a few left the potential's cell as it was.", "In our tests the cohesive energies of 22 transition metals missed by 0.4 eV per atom on average, and a compound carries its elements' errors in proportion.", "The states at the Fermi level are averaged over about 0.1 eV.", "The formation energy is relative to fcc Sr (ferromagnetic in r²SCAN, unlike the real metal; the moments lower that metal by about 8 meV per Sr atom), hcp Mg and fcc Au."], "structure": {"cell": {"a": 7.999, "c": 4.393}, "sites": [["Sr", "4g", 0.17, 0.67, 0], ["Mg", "2b", 0, 0, 0.5], ["Au", "4h", 0.3679, 0.8679, 0.5]], "relaxed_in": "r²SCAN", "before_relaxation": {"source": "a calculated one from the Alexandria database", "space_group": "P4/mbm", "cell": {"a": 8.043, "c": 4.438}, "sites": [["Sr", "4g", 0.1695, 0.6695, 0], ["Mg", "2b", 0, 0, 0.5], ["Au", "4h", 0.3666, 0.8666, 0.5]]}}, "values": {"formation_energy_eV_per_atom": -0.658, "energy_above_hull_meV_per_atom": 49, "cohesive_energy_eV_per_atom": 3.09, "band_gap_eV": 0.0, "states_at_fermi_level_per_eV_per_atom": 0.54, "unenhanced_sommerfeld_coefficient_mJ_per_K2_per_mol_of_atoms": 1.27, "density_g_per_cm3": 7.01, "volume_Å3_per_atom": 28.11, "magnetic_order": "none", "formation_energy_with_spin_orbit_eV_per_atom": -0.656, "band_gap_with_spin_orbit_eV": 0.0, "states_at_fermi_level_with_spin_orbit_per_eV_per_atom": 0.57, "dimensions_of_bonding": 3, "is_polar": false, "nearest_neighbours_Å": {"Au–Au": 2.99, "Mg–Au": 3.13, "Sr–Au": 3.14}, "neighbours": {"Sr": "6 Au (2 at 3.14 and 4 at 3.28 Å) and 4 Mg at 3.69 Å", "Mg": "4 Au at 3.13 Å and 8 Sr at 3.69 Å [distorted cuboctahedron]", "Au": "1 Au at 2.99 Å, 2 Mg at 3.13 Å and 6 Sr (2 at 3.14 and 4 at 3.28 Å)"}, "shortest_distances_of_other_pairs_Å": {"Sr–Sr": 3.85}, "lowest_mixture_of_other_formulas": [{"formula": "SrMgAu", "space_group": "Pnma", "share_of_atoms": 0.6, "formation_energy_eV_per_atom": -0.631, "structure_is_from": "OQMD"}, {"formula": "SrAu", "space_group": "P2_1/m", "share_of_atoms": 0.4, "formation_energy_eV_per_atom": -0.822, "structure_is_from": "the Materials Project"}], "energy_above_that_mixture_meV_per_atom": 49}, "notes_on_the_results": {"notes": ["Another structure of this formula, one from Alexandria in space group C2/m, lies 26 meV per atom below the crystal. That structure has a formation energy of −0.684 eV per atom and 28.2 Å³ per atom, and is listed with 10 atoms in its primitive cell. On its own mesh of k-points, that structure's gap is zero in r²SCAN.", "No lower state came from starting with parallel spins."]}, "run_times": {"relaxation_and_ground_state": ["The learned potential PET-MAD, first guess at the structure, which DFT may not use (10 atoms): 13 s on 4 vCPUs (Intel Xeon).", "r²SCAN single point, 5 runs (10 atoms): from 10 s (45 k-points, spin-polarised) to 25 s (128 k-points, spin-polarised, light settings) on 4 vCPUs, summing to 67 s.", "r²SCAN relaxation (10 atoms, 160 k-points, 4 steps): 8 s on 16 vCPUs (Intel Xeon).", "r²SCAN single point with band energies (10 atoms, 160 k-points, bands at 90 k-points): 5 s on 16 vCPUs (AMD EPYC).", "r²SCAN single point with density of states (10 atoms, 64 k-points, 512-point k-mesh for the density of states): 23 s on 4 vCPUs (Intel Xeon).", "r²SCAN+SOC single point with density of states (10 atoms, 64 k-points, 512-point k-mesh for the density of states): 29 s on 16 vCPUs (Intel Xeon).", "Together these used 18 vCPU-minutes."]}}